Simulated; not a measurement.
{"formula": "ThAu", "space_group": "Cmcm", "property": "Mössbauer parameters", "of": {"nucleus": "197Au"}, "method": {"name": "r²SCAN", "program": "dft", "known_error": "Those of linear gold(I) were 11 to 38% too small, and those of square-planar gold(III) up to 1.9 mm/s off, most of all where the measured one is near zero. These runs use the DFT code's usual PAW data, as the ground state did."}, "notes": ["The hyperfine field rests on the calculated magnetic order, leaves out its orbital and dipolar parts, which can be as large, and isn't given as a value. It has hardly been tested at this nucleus, and may be several times off.", "Spin–orbit coupling is left out, which can move the gradients at and beside Th and Au. In our tests it moved some heavy elements' by next to nothing, and Bi's in Bi₂Se₃ by over half.", "The gradients are those of the magnetic state, whose order, uneven filling of the orbitals or slight distortion can give a site a gradient or an asymmetry that the structure's symmetry forbids.", "The line was fitted to shifts from −1.47 to +2.45 mm/s, so one outside that range may be further off."], "caution": "The crystal's structure or ground state is in some doubt; see the notes after the results.", "structure": {"cell": {"a": 3.891, "b": 11.809, "c": 4.588}, "sites": [["Th", "4c", 0, 0.1445, 0.25], ["Au", "4c", 0, 0.4209, 0.25]], "relaxed_in": "r²SCAN", "starting_structure": "a calculated one from the Materials Project"}, "values": {"sites": {"Au": {"isomer_shift_mm_per_s": null, "quadrupole_splitting_mm_per_s": 2.65, "Vzz_1e21_V_per_m2": 24.0, "asymmetry": 0.5, "Vzz_axis": "along a", "contact_hyperfine_field_T": null}}}, "ground_state": {"method": "r²SCAN", "program": "dft", "energy_above_hull_meV_per_atom": 0, "magnetic_order": "ferromagnetic", "kind_of_order_is_decided_in_this_method": false}, "notes_on_the_results": {"notes": ["The parameters are for atoms at rest. Velocities are for the γ ray of 77.3 keV. The splitting has the sign of eQVzz, for the ground level's tabulated quadrupole moment Q of +547 mb (Stone, IAEA, INDC(NDS)-0833, 2021).", "At Au the isomer shift comes out as +6.66 mm/s.", "At Au the calculation gives a contact hyperfine field of −9.4 T, counted as positive along the crystal's net spin moment.", "By Löwdin's projections in the DFT code, Au's d orbitals hold 9.47 electrons, and dxy + dx²−y² − (dxz + dyz)/2 − dz² is −0.01, with z along the axis of Vzz. These counts move charge from anions to cations, so they compare only between sites with like neighbours, and to about 0.03 electron. A positive imbalance makes Vzz more positive, but uneven p orbitals, which aren't counted, often outweigh it.", "The isomer shift is against a source in Pt, from the density at the nucleus by a straight line that is fitted to the measured shifts of 12 sites. It misses those by nearly a fifth of their range, so the shift isn't given as a value.", "The remaining notes are on the crystal's structure and ground state.", "The magnetic order is undecided, since the lowest states are too close to rank with confidence. DFT often gives a metal weak moments that the real one lacks, so this one's may not be real.", "We don't give the band gap with spin–orbit coupling, which is in doubt."]}, "run_times": {"this_property": ["r²SCAN single point with electric field gradients (4 atoms, 9,600 k-points, spin-polarised): 1.8 min on 16 vCPUs (AMD EPYC).", "r²SCAN single point with electric field gradients on a coarser k-mesh as a check (4 atoms, 3,600 k-points, spin-polarised): 2.2 min on 16 vCPUs (Intel Xeon).", "r²SCAN single point (4 atoms, 1,920 k-points, spin-polarised): 55 s on 16 vCPUs (AMD EPYC).", "Together these used 79 vCPU-minutes."]}}